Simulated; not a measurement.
{"formula": "ErRh2B2C", "space_group": "I4/mmm", "property": "electric field gradients and quadrupole couplings", "method": {"name": "r²SCAN", "program": "our DFT code", "known_error": "In our tests on 74 crystals, 83 quadrupole couplings of various elements lay typically 10% from the measured ones, and within 25% four times in five, though small ones can be far off."}, "notes": ["The gradients are for atoms at rest. Vzz is the tensor's principal value of largest size. A coupling is the size of eQVzz/h, for the isotope's tabulated quadrupole moment Q (Stone, IAEA, INDC(NDS)-0833, 2021).", "In our tests on five metals of lanthanides with 4f in the core, each relaxed in both codes, our DFT code's and VASP's gradients at atoms other than the lanthanide and Pt differed by up to a quarter, and small ones and their asymmetries by more.", "Any hyperfine field from the 4f moments of Er is left out.", "The remaining notes are on the crystal's structure and ground state.", "Er is calculated as trivalent, with its 4f electrons held in the core, so their moment and levels are left out. Its PAW file is pslibrary's, regenerated with an added f projector that was set by agreement with VASP."], "caution": "Some of these results are doubtful; see the notes after them.", "structure": {"cell": {"a": 3.746, "c": 10.348}, "sites": [["Er", "2a", 0, 0, 0], ["Rh", "4d", 0, 0.5, 0.25], ["B", "4e", 0, 0, 0.356], ["C", "2b", 0, 0, 0.5]], "relaxed_in": "r²SCAN", "starting_structure": "a calculated one from the Materials Project"}, "values": {"sites": {"Er": {"Vzz_1e21_V_per_m2": null}, "Rh": {"Vzz_1e21_V_per_m2": 12.7, "asymmetry": 0.0}, "B": {"Vzz_1e21_V_per_m2": -1.48, "asymmetry": 0.0, "Vzz_axis": "along c (towards a neighbouring C)", "isotope": "11B", "quadrupole_coupling_size_MHz": 1.46, "highest_NQR_line_MHz": 0.728}, "C": {"Vzz_1e21_V_per_m2": -2.8, "asymmetry": 0.0}}}, "ground_state": {"method": "r²SCAN", "program": "our DFT code", "energy_above_hull_meV_per_atom": 15, "magnetic_order_without_4f_moments": "none"}, "notes_on_the_results": {"notes": ["In 10²¹ V/m², Vzz comes out as −0.46 (asymmetry 0.00) at Er. That isn't given as a value, since the 4f electrons are frozen as a round shell, which leaves out their own gradient.", "By Löwdin's projections, B's p orbital along the axis of Vzz holds 0.93 electrons, and the two across it 0.81 each on average. These counts move charge from anions to cations, so they compare only between sites with like neighbours, and to about 0.03 electron. In our tests an imbalance of under 0.2 electron followed the gradient poorly.", "At Rh and C, a coarser mesh of k-points may change the gradient by up to a quarter, or by 0.04 × 10²¹ V/m² where it is small."]}, "run_times": {"this_property": ["Our DFT code, r²SCAN single point with electric field gradients (6 atoms, 6,561 k-points): 11 s on 16 vCPUs (AMD EPYC).", "Our DFT code, r²SCAN single point with electric field gradients (6 atoms, 2,700 k-points): 16 s on 4 vCPUs (AMD EPYC).", "Our DFT code, r²SCAN single point (6 atoms, 1,200 k-points): 11 s on 4 vCPUs (AMD EPYC).", "Together these used 4.7 vCPU-minutes."]}}